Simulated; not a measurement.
{"formula": "Mo3Te4", "space_group": "R-3", "property": "core-level shift in X-ray photoemission", "of": {"line": "Mo 3d", "reference": "molybdenum, in space group 229"}, "method": {"name": "r²SCAN without spin–orbit coupling, with a core electron lifted to the Fermi level on one atom in a supercell of 28 atoms, and the valence electrons relaxed (ΔSCF). Our own script subtracts the reference crystal's result", "program": "VASP 6.6.1", "known_error": "In our tests on 43 lines of metals it missed the measured shifts by 0.3 eV on average, and Pd's and Pt's in intermetallics were about 0.6 too high."}, "notes": ["A positive shift is a higher binding energy than the reference's. The initial-state part is from the level's depth in the ground state, and the screening part is positive where the hole is screened less well than in the reference. Satellites, vibrations and surfaces are left out.", "The level's depth is from the crystal's own cell, and the screening part from two runs of the supercell with the same settings, with the hole and without. There the hole's atom is a species of its own, and the others may have softer PAW files.", "The reference was calculated at its measured structure."], "caution": "The crystal's structure or ground state is in some doubt; see the notes after the results.", "values": {"binding_energy_from_the_fermi_level_eV": 227.22, "binding_energy_shift_eV": -0.68, "initial_state_part_eV": -0.59, "screening_part_eV": -0.1, "counted_from": "the Fermi level", "reference_counted_from": "the Fermi level"}, "structure": {"cell": {"a": 10.367, "c": 11.922}, "sites": [["Mo", "18f", 0.0132, 0.155, 0.4049], ["Te", "6c", 0, 0, 0.2149], ["Te", "18f", 0.0091, 0.371, 0.2536]], "relaxed_in": "r²SCAN", "starting_structure": "a measured one from the Crystallography Open Database"}, "ground_state": {"method": "r²SCAN", "program": "our DFT code", "energy_above_hull_meV_per_atom": 0, "magnetic_order": "none"}, "notes_on_the_results": {"notes": ["The remaining notes are on the crystal's structure and ground state.", "Its volume ends 6% larger than in the measured structure from which it began, which is beyond the usual error."]}, "run_times": {"this_property": ["VASP, r²SCAN ground state with its core levels, 2 runs: 26 s (1 atom, 24×24×24 k-mesh) and 2.0 min (14 atoms, 250 k-points) on 16 vCPUs.", "VASP, r²SCAN ΔSCF core-level binding energy from a ground state and a core-hole run, 2 runs: 4.3 min (27 atoms, 4×4×4 k-mesh) and 18 min (28 atoms, 50 k-points) on 16 vCPUs (AMD EPYC).", "Together these used 6.5 vCPU-hours.", "Its runs, timed or not, include those on its reference."]}}